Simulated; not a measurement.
{"formula": "Pd8Sn2S", "space_group": "Immm", "property": "plasma frequency and Fermi velocity", "method": {"name": "r²SCAN", "program": "The DFT code and BoltzTraP2 26.3.1", "known_error": "In our tests on 28 metals, its plasma frequencies missed the measured ones by 13% in the median and were mostly too high, most of all in the magnets Fe and FeSn, at 1.7 and 2.6 times the measured."}, "notes": ["BoltzTraP2 interpolated the bands from 814 irreducible k-points. The sums over the Fermi surface are at 300 K, without spin–orbit coupling. The plasma frequency is Drude's, unscreened. All electrons are taken to have one mean free path λ, which isn't calculated. Correlations that make electrons heavier are left out."], "values": {"plasma_frequency_eV": 4.01, "rms_fermi_velocity_1e5_m_per_s": 5.7, "resistivity_times_mean_free_path_1e-16_ohm_m2": 19.4, "lowest_plasma_frequency_eV": 2.21, "highest_plasma_frequency_eV": 5.68, "resistivity_times_mean_free_path_along_best_axis_1e-16_ohm_m2": 10.4, "resistivity_times_mean_free_path_along_worst_axis_1e-16_ohm_m2": 54.9}, "structure": {"cell": {"a": 4.554, "b": 5.681, "c": 13.662}, "sites": [["Pd", "4g", 0, 0.2441, 0], ["Pd", "4i", 0, 0, 0.1953], ["Pd", "8l", 0, 0.2458, 0.3694], ["Sn", "4j", 0.5, 0, 0.3197], ["S", "2b", 0, 0.5, 0.5]], "relaxed_in": "r²SCAN", "starting_structure": "a calculated one from the Alexandria database"}, "ground_state": {"method": "r²SCAN", "program": "dft", "energy_above_hull_meV_per_atom": 59, "magnetic_order": "none"}, "notes_on_the_results": {"notes": ["The plasma frequency is 5.68 eV along a, 3.33 along b and 2.21 along c, with a root mean square of 4.01. On their own k-mesh, these sums have 0.30 states per eV and atom at the Fermi level.", "The resistivity times λ is 10.4 × 10⁻¹⁶ Ω m² along a, 24.7 along b and 54.9 along c, with a harmonic mean of 19.4.", "The remaining notes are on the crystal's structure and ground state.", "The crystal's relaxation began in space group C2/m with 11 atoms in the primitive cell, and ended within 0.03 Å of the higher symmetry of space group Immm."]}, "run_times": {"this_property": ["r²SCAN single point with band energies, 5 runs (11 atoms, 243 k-points): from 9 s (bands at 116 k-points) to 71 s (bands at 814 k-points) on 16 vCPUs, summing to 2.7 min.", "BoltzTraP2, band interpolation and Boltzmann transport, 3 runs (11 atoms, 5 bands): from 5 s (116 irreducible k-points) to 7 s (814 irreducible k-points) on 4 vCPUs (AMD EPYC), summing to 19 s.", "Together these used 44 vCPU-minutes."]}}